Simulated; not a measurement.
{"formula": "Sc4Rh2CuZn", "space_group": "R-3m", "property": "orbital make-up of the electronic states", "method": {"name": "r²SCAN, with Löwdin's projections of the states", "program": "our DFT code", "known_error": "In our tests on 61 crystals, our DFT code and VASP agreed within 0.05 eV on a centre and 1 point on a share nine times in ten, but another choice of orbitals often changes a share by 10 to 60% of itself, and typically moves a centre by 0.1 eV, or by 0.3 for an early metal's d and 0.7 for a metal's p."}, "notes": ["Our DFT code projects the states on free atoms' orbitals, made orthogonal by Löwdin's method, and our own script averages over energy, so counts and shares are approximate.", "A shell's centre is the mean energy of the middle 80% of its filled states, over all its element's atoms, and its marks are the means around their 10% and 90% points. Its count includes its share of the bonds, so a formally empty shell has one too.", "In our tests against measurement (in arXiv:1505.05245 and arXiv:2007.11150), r²SCAN put the d states of Zn and Cd 1.6 to 3.2 eV too high.", "Energies are from the Fermi level, and states are counted down to −12 eV, or −17 for Sc 3d and Zn 3d. A shell may have gaps between its marks, so its centre is a mean and needn't be a level. Weight in a distant band can pull a mark far out, and the centre too.", "Densities of states are of both spins, and are converged to about 5%, except beside narrow peaks and in dips. Those at the Fermi level are averaged over about 0.1 eV, so beside a steep edge they take in its tail.", "The rest of the states lies in shells that aren't named, such as most elements' outer s, or in no orbital, as between the atoms. Most metals' empty p shells aren't projected on, so their neighbours' counts and shares take in part of that weight.", "The d shell of Sc is wide enough to take in part of the neighbours' states, so its weight in the filled states and at the Fermi level can be too high."], "values": {"filled_shells": {"Sc 3d": {"electrons_per_atom": 1.9, "centre_eV": -2.14, "lower_mark_eV": -4.2, "upper_mark_eV": -0.3}, "Rh 4d": {"electrons_per_atom": 8.5, "centre_eV": -2.74, "lower_mark_eV": -3.7, "upper_mark_eV": -1.8}, "Cu 3d": {"electrons_per_atom": 9.7, "centre_eV": -3.4, "lower_mark_eV": -3.8, "upper_mark_eV": -2.5}, "Zn 3d": {"electrons_per_atom": 9.9, "centre_eV": -7.46, "lower_mark_eV": -7.5, "upper_mark_eV": -7.4}}, "states_at_the_fermi_level_per_eV_per_atom": 0.61, "mean_states_per_eV_per_atom_in_ranges_from_the_fermi_level": {"−1.5 to 0 eV": 0.49, "−0.3 to 0 eV": 0.62, "0 to 0.3 eV": 0.58, "0 to 1.5 eV": 0.86}, "shares_at_the_fermi_level_percent": {"Sc 3d": 52, "Rh 4d": 13, "Cu 3d": 3, "the rest": 32}, "states_at_the_fermi_level_per_eV_per_atom_of_its_element": {"Sc 3d": 0.63, "Rh 4d": 0.3, "Cu 3d": 0.15, "Zn 3d": 0.013}}, "structure": {"cell": {"a": 4.594, "c": 22.499}, "sites": [["Sc", "6c", 0, 0, 0.1232], ["Sc", "6c", 0, 0, 0.3733], ["Rh", "6c", 0, 0, 0.2496], ["Cu", "3a", 0, 0, 0], ["Zn", "3b", 0, 0, 0.5]], "relaxed_in": "r²SCAN", "starting_structure": "a calculated one from the Alexandria database"}, "ground_state": {"method": "r²SCAN", "program": "our DFT code", "energy_above_hull_meV_per_atom": 29, "magnetic_order": "none"}, "notes_on_the_results": {"notes": ["Within 1.5 eV of the Fermi level the density of states, per eV and atom and averaged over about 0.1 eV, is highest (1.62) at the upper end of that range. Within 1.5 eV of the Fermi level it is lowest (0.24) at −1.20 eV."]}, "run_times": {"this_property": ["Our DFT code, r²SCAN single point with density of states (8 atoms, 9×9×9 k-mesh, 17×17×17 k-mesh for the density of states): 30 s on 16 vCPUs (AMD EPYC)."]}}